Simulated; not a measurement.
{"formula": "Ba2OsN4", "space_group": "P2_1/m", "property": "Bader charges", "method": {"name": "r²SCAN, with Bader's analysis of the density", "program": "our DFT code", "known_error": "In our tests on over 100 crystals, our DFT code's and VASP's mean charges of an element differed by 0.01 e in the median, and by about 0.3 e at most, in perchlorates, where our DFT code's match a calculation with all the electrons."}, "notes": ["Sites are numbered by element in the order of the structure's list, and are given only where an element's atoms differ by 0.05 e or more.", "A Bader charge is not an oxidation state: in a salt it's usually smaller, and in an alloy it also counts how the atoms share the space.", "Our own script averages the atoms' charges, and gives any maximum of the density on a bond between two like atoms of a non-metal or metalloid to those atoms.", "The values leave out spin–orbit coupling.", "The remaining notes are on the crystal's structure and ground state.", "The gap in r²SCAN is typically 20 to 30% too narrow, by our tests."], "values": {"mean_charges_e": {"Ba": 1.52, "Os": 1.94, "N": -1.25}, "charges_of_unlike_sites_e": {"Ba1": 1.49, "Ba2": 1.55}, "mean_basin_volumes_Å3": {"Ba": 25.8, "Os": 13.1, "N": 18.7}}, "structure": {"cell": {"a": 6.182, "b": 5.975, "c": 7.963, "beta": 108.39}, "sites": [["Ba", "2e", 0.2055, 0.25, 0.0197], ["Ba", "2e", 0.2918, 0.25, 0.557], ["Os", "2e", 0.7755, 0.25, 0.2169], ["N", "2e", 0.5647, 0.25, 0.3274], ["N", "2e", 0.6412, 0.25, 0.9829], ["N", "4f", 0.0458, 0.5107, 0.7222]], "relaxed_in": "r²SCAN", "starting_structure": "a calculated one from the Alexandria database"}, "ground_state": {"method": "r²SCAN", "program": "our DFT code", "energy_above_hull_meV_per_atom": 28, "magnetic_order": "none"}, "notes_on_the_results": {"notes": ["The remaining notes are on the crystal's structure and ground state.", "The crystal lies 28 meV per atom above another structure of this formula, one from our own calculations in space group C2/m."]}, "run_times": {"this_property": ["Our DFT code, r²SCAN single point with Bader charges (14 atoms, 150 k-points): 12 s on 16 vCPUs (Intel Xeon)."]}}